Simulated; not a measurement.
{"material": "amorphous La₀.₉Zr₀.₁O₁.₅₅ on 4H-SiC", "family": "amorphous insulators on GaN and silicon carbide", "design": {"channel": "4H-SiC", "host": "La", "guest": "Zr", "share": 0.1, "nitrogen": 0}, "what": "one periodic stack of partly crystallised La₀.₉Zr₀.₁O₁.₅₅ and 4H-SiC(0001), with two interfaces", "formula": "La30Zr3C120H24O63Si120", "method": "Quenched from the melt with the learned potential PET-MAD, and partly relaxed in r²SCAN with the channel's inner planes held. The barriers use this stack's line-up, HSE06 edges for the channel, and dielectric-dependent PBE0 edges for the vibrating glass. The channel is two mirrored halves, whose backs are capped with hydrogen and face each other across a gap.", "check_against_measurements": {"summary": "Barriers for holes were compared with 18 photoemission values from three groups, mostly of simple oxides on GaN. A change of insulator within one group's values was 0.63 eV off, against 1.03 eV for predicting no change, but among the metal oxides alone it was hardly better than predicting no change. Barriers for electrons failed the same check (1.6 eV off, no better than no change), and oxynitrides, the interface's own dipole and the other properties are unchecked.", "properties": {"barrier for holes": {"bar": "missed, with an error in a change of 0.63 eV, where 0.5 was allowed and predicting no change gives 1.03", "least_change_taken_as_resolved": "0.65 eV"}}, "failed": {"barrier for electrons": "an error in a change of 1.63 eV, against a bar of 0.50 and 1.60 for predicting no change"}}, "known_limit": "Against 12 measured cases on GaN and SiC, ten of this method's conduction edges were within about 0.8 eV, as often high as low. MgO's was about 3 eV too low, and that of an oxide of Al and Ti 1.5 eV too high. So a change in the barrier for electrons between insulators was no better than predicting none.", "caveats": ["By our own rule, a cell is partly crystallised if its cations' strongest Bragg peak is over half a perfect crystal's. Glassy ones have 0.15 to 0.4 of it, and some lie between.", "The hybrid's gaps of these glasses can miss those of real films by about 2 eV either way. Silica's is 9.9 eV against a measured 8.9 (Afanas'ev and Stesmans, 2000), and MgO's barriers on GaN are 2.3 eV for holes and 0.1 for electrons, against a measured 1.2 and 2.8 (Supardan and colleagues, 2019)."], "quench_ps": 13.8, "partly_crystallised": true, "strongest_bragg_peak_of_the_cations": 0.614, "barriers_ev": {"electrons": 0.308, "holes": 1.668}, "r2scan_gap_at_one_k_point_ev": 1.854, "largest_force_left_ev_angstrom": 0.132, "structure_from_learned_potential": {"lattice_angstrom": [[9.228, 5.328, 0.0], [-9.228, 5.328, 0.0], [0.0, 0.0, 46.106]], "sites_fractional": [["Si", 0.0026, 0.5053, 0.5937], ["Si", 0.1712, 0.8344, 0.594], ["Si", 0.0006, 0.0011, 0.5972], ["Si", 0.1622, 0.3376, 0.594], ["Si", 0.3325, 0.6664, 0.5889], ["Si", 0.3317, 0.1658, 0.5956], ["Si", 0.4951, 0.4975, 0.5953], ["Si", 0.6607, 0.8268, 0.5951], ["Si", 0.4999, 0.9993, 0.595], ["Si", 0.6669, 0.3357, 0.597], ["Si", 0.8336, 0.6681, 0.5951], ["Si", 0.8337, 0.1692, 0.594], ["C", 0.1671, 0.6684, 0.5789], ["C", 0.3352, 0.002, 0.5807], ["C", 0.1651, 0.1683, 0.5819], ["C", 0.3322, 0.499, 0.5797], ["C", 0.5006, 0.8348, 0.5798], ["C", 0.4995, 0.3328, 0.5819], ["C", 0.6643, 0.6636, 0.5811], ["C", 0.8314, 0.9975, 0.5822], ["C", 0.6653, 0.1683, 0.5816], ["C", 0.8322, 0.5007, 0.5813], ["C", 0.0019, 0.8354, 0.5817], ["C", 0.9978, 0.3358, 0.5797], ["Si", 0.1665, 0.6669, 0.5387], ["Si", 0.3338, 0.0008, 0.54], ["Si", 0.166, 0.1664, 0.5405], ["Si", 0.3333, 0.4996, 0.5391], ["Si", 0.5004, 0.8339, 0.5392], ["Si", 0.5002, 0.3331, 0.5406], ["Si", 0.6664, 0.666, 0.5402], ["Si", 0.8333, 0.9992, 0.5406], ["Si", 0.6662, 0.1674, 0.5404], ["Si", 0.8324, 0.4996, 0.5403], ["Si", 0.0002, 0.8341, 0.5405], ["Si", 0.9993, 0.3335, 0.5395], ["C", 0.1667, 0.5, 0.5262], ["C", 0.3333, 0.8333, 0.5262], ["C", 0.1667, 1.0, 0.5262], ["C", 0.3333, 0.3333, 0.5262], ["C", 0.5, 0.6667, 0.5262], ["C", 0.5, 0.1667, 0.5262], ["C", 0.6667, 0.5, 0.5262], ["C", 0.8333, 0.8333, 0.5262], ["C", 0.6667, 1.0, 0.5262], ["C", 0.8333, 0.3333, 0.5262], ["C", 0.0, 0.6667, 0.5262], ["C", 0.0, 0.1667, 0.5262], ["Si", 0.1667, 0.5, 0.4852], ["Si", 0.3333, 0.8333, 0.4852], ["Si", 0.1667, 1.0, 0.4852], ["Si", 0.3333, 0.3333, 0.4852], ["Si", 0.5, 0.6667, 0.4852], ["Si", 0.5, 0.1667, 0.4852], ["Si", 0.6667, 0.5, 0.4852], ["Si", 0.8333, 0.8333, 0.4852], ["Si", 0.6667, 1.0, 0.4852], ["Si", 0.8333, 0.3333, 0.4852], ["Si", 0.0, 0.6667, 0.4852], ["Si", 0.0, 0.1667, 0.4852], ["C", 0.1667, 0.6667, 0.4715], ["C", 0.3333, 0.0, 0.4715], ["C", 0.1667, 0.1667, 0.4715], ["C", 0.3333, 0.5, 0.4715], ["C", 0.5, 0.8333, 0.4715], ["C", 0.5, 0.3333, 0.4715], ["C", 0.6667, 0.6667, 0.4715], ["C", 0.8333, 0.0, 0.4715], ["C", 0.6667, 0.1667, 0.4715], ["C", 0.8333, 0.5, 0.4715], ["C", 0.0, 0.8333, 0.4715], ["C", 0.0, 0.3333, 0.4715], ["Si", 0.1667, 0.6667, 0.4305], ["Si", 0.3333, 0.0, 0.4305], ["Si", 0.1667, 0.1667, 0.4305], ["Si", 0.3333, 0.5, 0.4305], ["Si", 0.5, 0.8333, 0.4305], ["Si", 0.5, 0.3333, 0.4305], ["Si", 0.6667, 0.6667, 0.4305], ["Si", 0.8333, 0.0, 0.4305], ["Si", 0.6667, 0.1667, 0.4305], ["Si", 0.8333, 0.5, 0.4305], ["Si", 0.0, 0.8333, 0.4305], ["Si", 0.0, 0.3333, 0.4305], ["C", 1.0, 0.5, 0.417], ["C", 0.1667, 0.8333, 0.417], ["C", 0.0, 0.0, 0.417], ["C", 0.1667, 0.3333, 0.417], ["C", 0.3333, 0.6667, 0.417], ["C", 0.3333, 0.1667, 0.417], ["C", 0.5, 0.5, 0.417], ["C", 0.6667, 0.8333, 0.417], ["C", 0.5, 1.0, 0.417], ["C", 0.6667, 0.3333, 0.417], ["C", 0.8333, 0.6667, 0.417], ["C", 0.8333, 0.1667, 0.417], ["Si", 1.0, 0.5, 0.3759], ["Si", 0.1667, 0.8333, 0.3759], ["Si", 0.0, 0.0, 0.3759], ["Si", 0.1667, 0.3333, 0.3759], ["Si", 0.3333, 0.6667, 0.3759], ["Si", 0.3333, 0.1667, 0.3759], ["Si", 0.5, 0.5, 0.3759], ["Si", 0.6667, 0.8333, 0.3759], ["Si", 0.5, 1.0, 0.3759], ["Si", 0.6667, 0.3333, 0.3759], ["Si", 0.8333, 0.6667, 0.3759], ["Si", 0.8333, 0.1667, 0.3759], ["C", 0.1667, 0.6667, 0.3623], ["C", 0.3333, 0.0, 0.3623], ["C", 0.1667, 0.1667, 0.3623], ["C", 0.3333, 0.5, 0.3623], ["C", 0.5, 0.8333, 0.3623], ["C", 0.5, 0.3333, 0.3623], ["C", 0.6667, 0.6667, 0.3623], ["C", 0.8333, 0.0, 0.3623], ["C", 0.6667, 0.1667, 0.3623], ["C", 0.8333, 0.5, 0.3623], ["C", 0.0, 0.8333, 0.3623], ["C", 0.0, 0.3333, 0.3623], ["H", 0.1667, 0.6667, 0.339], ["H", 0.3333, 0.0, 0.339], ["H", 0.1667, 0.1667, 0.339], ["H", 0.3333, 0.5, 0.339], ["H", 0.5, 0.8333, 0.339], ["H", 0.5, 0.3333, 0.339], ["H", 0.6667, 0.6667, 0.339], ["H", 0.8333, 0.0, 0.339], ["H", 0.6667, 0.1667, 0.339], ["H", 0.8333, 0.5, 0.339], ["H", 0.0, 0.8333, 0.339], ["H", 0.0, 0.3333, 0.339], ["Si", 0.9954, 0.4968, 0.0001], ["Si", 0.1625, 0.8288, 0.9985], ["Si", 0.0012, 0.0001, 0.9995], ["Si", 0.1625, 0.3319, 0.9991], ["Si", 0.3316, 0.6643, 0.9972], ["Si", 0.3338, 0.1733, 0.999], ["Si", 0.5042, 0.5039, 0.9999], ["Si", 0.6701, 0.8369, 0.9993], ["Si", 0.4994, 0.0051, 0.9982], ["Si", 0.6634, 0.3391, 0.0009], ["Si", 0.8344, 0.6672, 0.0054], ["Si", 0.8322, 0.1677, 0.0001], ["C", 0.1661, 0.665, 0.0126], ["C", 0.3302, 0.0007, 0.0119], ["C", 0.1654, 0.1674, 0.0134], ["C", 0.3329, 0.5001, 0.0124], ["C", 0.4992, 0.8344, 0.0116], ["C", 0.4976, 0.336, 0.0146], ["C", 0.6671, 0.6702, 0.0146], ["C", 0.8346, 0.0013, 0.0136], ["C", 0.6652, 0.1696, 0.0133], ["C", 0.833, 0.5, 0.0153], ["C", 0.0024, 0.8354, 0.0144], ["C", 0.9986, 0.3331, 0.014], ["Si", 0.1672, 0.6665, 0.0539], ["Si", 0.3327, 0.0001, 0.0536], ["Si", 0.1665, 0.167, 0.0542], ["Si", 0.333, 0.5, 0.0538], ["Si", 0.4995, 0.8334, 0.0535], ["Si", 0.499, 0.3334, 0.0548], ["Si", 0.6667, 0.6673, 0.0552], ["Si", 0.8336, 0.0003, 0.0544], ["Si", 0.6661, 0.1668, 0.0542], ["Si", 0.8334, 0.4998, 0.0556], ["Si", 0.0008, 0.8339, 0.0551], ["Si", 1.0, 0.3332, 0.0546], ["C", 0.1667, 0.5, 0.0681], ["C", 0.3333, 0.8333, 0.0681], ["C", 0.1667, 1.0, 0.0681], ["C", 0.3333, 0.3333, 0.0681], ["C", 0.5, 0.6667, 0.0681], ["C", 0.5, 0.1667, 0.0681], ["C", 0.6667, 0.5, 0.0681], ["C", 0.8333, 0.8333, 0.0681], ["C", 0.6667, 1.0, 0.0681], ["C", 0.8333, 0.3333, 0.0681], ["C", 0.0, 0.6667, 0.0681], ["C", 0.0, 0.1667, 0.0681], ["Si", 0.1667, 0.5, 0.1092], ["Si", 0.3333, 0.8333, 0.1092], ["Si", 0.1667, 1.0, 0.1092], ["Si", 0.3333, 0.3333, 0.1092], ["Si", 0.5, 0.6667, 0.1092], ["Si", 0.5, 0.1667, 0.1092], ["Si", 0.6667, 0.5, 0.1092], ["Si", 0.8333, 0.8333, 0.1092], ["Si", 0.6667, 1.0, 0.1092], ["Si", 0.8333, 0.3333, 0.1092], ["Si", 0.0, 0.6667, 0.1092], ["Si", 0.0, 0.1667, 0.1092], ["C", 0.1667, 0.6667, 0.1229], ["C", 0.3333, 0.0, 0.1229], ["C", 0.1667, 0.1667, 0.1229], ["C", 0.3333, 0.5, 0.1229], ["C", 0.5, 0.8333, 0.1229], ["C", 0.5, 0.3333, 0.1229], ["C", 0.6667, 0.6667, 0.1229], ["C", 0.8333, 0.0, 0.1229], ["C", 0.6667, 0.1667, 0.1229], ["C", 0.8333, 0.5, 0.1229], ["C", 0.0, 0.8333, 0.1229], ["C", 0.0, 0.3333, 0.1229], ["Si", 0.1667, 0.6667, 0.1638], ["Si", 0.3333, 0.0, 0.1638], ["Si", 0.1667, 0.1667, 0.1638], ["Si", 0.3333, 0.5, 0.1638], ["Si", 0.5, 0.8333, 0.1638], ["Si", 0.5, 0.3333, 0.1638], ["Si", 0.6667, 0.6667, 0.1638], ["Si", 0.8333, 0.0, 0.1638], ["Si", 0.6667, 0.1667, 0.1638], ["Si", 0.8333, 0.5, 0.1638], ["Si", 0.0, 0.8333, 0.1638], ["Si", 0.0, 0.3333, 0.1638], ["C", 1.0, 0.5, 0.1774], ["C", 0.1667, 0.8333, 0.1774], ["C", 0.0, 0.0, 0.1774], ["C", 0.1667, 0.3333, 0.1774], ["C", 0.3333, 0.6667, 0.1774], ["C", 0.3333, 0.1667, 0.1774], ["C", 0.5, 0.5, 0.1774], ["C", 0.6667, 0.8333, 0.1774], ["C", 0.5, 1.0, 0.1774], ["C", 0.6667, 0.3333, 0.1774], ["C", 0.8333, 0.6667, 0.1774], ["C", 0.8333, 0.1667, 0.1774], ["Si", 1.0, 0.5, 0.2184], ["Si", 0.1667, 0.8333, 0.2184], ["Si", 0.0, 0.0, 0.2184], ["Si", 0.1667, 0.3333, 0.2184], ["Si", 0.3333, 0.6667, 0.2184], ["Si", 0.3333, 0.1667, 0.2184], ["Si", 0.5, 0.5, 0.2184], ["Si", 0.6667, 0.8333, 0.2184], ["Si", 0.5, 1.0, 0.2184], ["Si", 0.6667, 0.3333, 0.2184], ["Si", 0.8333, 0.6667, 0.2184], ["Si", 0.8333, 0.1667, 0.2184], ["C", 0.1667, 0.6667, 0.2321], ["C", 0.3333, 0.0, 0.2321], ["C", 0.1667, 0.1667, 0.2321], ["C", 0.3333, 0.5, 0.2321], ["C", 0.5, 0.8333, 0.2321], ["C", 0.5, 0.3333, 0.2321], ["C", 0.6667, 0.6667, 0.2321], ["C", 0.8333, 0.0, 0.2321], ["C", 0.6667, 0.1667, 0.2321], ["C", 0.8333, 0.5, 0.2321], ["C", 0.0, 0.8333, 0.2321], ["C", 0.0, 0.3333, 0.2321], ["H", 0.1667, 0.6667, 0.2553], ["H", 0.3333, 0.0, 0.2553], ["H", 0.1667, 0.1667, 0.2553], ["H", 0.3333, 0.5, 0.2553], ["H", 0.5, 0.8333, 0.2553], ["H", 0.5, 0.3333, 0.2553], ["H", 0.6667, 0.6667, 0.2553], ["H", 0.8333, 0.0, 0.2553], ["H", 0.6667, 0.1667, 0.2553], ["H", 0.8333, 0.5, 0.2553], ["H", 0.0, 0.8333, 0.2553], ["H", 0.0, 0.3333, 0.2553], ["La", 0.361, 0.7395, 0.6557], ["Zr", 0.6159, 0.5504, 0.8067], ["O", 0.4754, 0.0462, 0.8328], ["O", 0.0238, 0.2173, 0.755], ["O", 0.1541, 0.3258, 0.9637], ["La", 0.9193, 0.3132, 0.7897], ["O", 0.6179, 0.543, 0.7257], ["O", 0.5162, 0.6599, 0.7936], ["La", 0.5227, 0.8599, 0.9314], ["La", 0.6482, 0.5428, 0.6654], ["O", 0.3163, 0.4803, 0.7502], ["La", 0.0971, 0.3806, 0.8637], ["La", 0.8383, 0.5652, 0.7373], ["O", 0.0769, 0.6063, 0.8691], ["O", 0.4982, 0.9838, 0.6301], ["O", 0.8313, 0.1654, 0.9652], ["La", 0.8246, 0.5101, 0.8656], ["O", 0.8406, 0.1793, 0.6289], ["La", 0.999, 0.0155, 0.7306], ["O", 0.8196, 0.5979, 0.7935], ["La", 0.0986, 0.4077, 0.7238], ["La", 0.7822, 0.9886, 0.6624], ["O", 0.6626, 0.3653, 0.9667], ["O", 0.7139, 0.0555, 0.9089], ["La", 0.7547, 0.2943, 0.9323], ["La", 0.0834, 0.7717, 0.7954], ["O", 0.5427, 0.8296, 0.8551], ["O", 0.7371, 0.6964, 0.8447], ["O", 0.6705, 0.3414, 0.6331], ["O", 0.4599, 0.3297, 0.6844], ["La", 0.3464, 0.4192, 0.932], ["O", 0.8678, 0.5629, 0.9144], ["O", 0.6821, 0.8351, 0.9639], ["O", 0.3273, 0.6573, 0.9612], ["La", 0.4198, 0.3028, 0.7363], ["O", 0.8333, 0.6718, 0.6304], ["Zr", 0.2795, 0.5649, 0.7872], ["La", 0.5404, 0.9017, 0.8015], ["La", 0.6815, 0.101, 0.7303], ["O", 0.2637, 0.0156, 0.7802], ["O", 0.6054, 0.6571, 0.9065], ["La", 0.794, 0.7034, 0.9403], ["O", 0.141, 0.8126, 0.9632], ["O", 0.1637, 0.4027, 0.8121], ["O", 0.9966, 0.3578, 0.9091], ["La", 0.0286, 0.81, 0.6639], ["O", 0.5092, 0.3568, 0.7868], ["O", 0.0267, 0.8035, 0.7466], ["O", 0.6991, 0.1635, 0.6823], ["O", 0.0034, 0.9869, 0.9643], ["Zr", 0.5296, 0.6403, 0.8672], ["O", 0.9608, 0.8931, 0.9084], ["O", 0.8719, 0.3462, 0.8384], ["O", 0.337, 0.1915, 0.9638], ["La", 0.2287, 0.2664, 0.6632], ["O", 0.6348, 0.8076, 0.63], ["O", 0.3275, 0.5627, 0.8849], ["O", 0.107, 0.5655, 0.7669], ["O", 0.8625, 0.8599, 0.693], ["O", 0.5586, 0.8547, 0.6895], ["La", 0.1097, 0.6093, 0.9267], ["La", 0.7015, 0.1201, 0.8619], ["O", 0.729, 0.091, 0.7816], ["O", 0.9747, 0.4859, 0.9654], ["O", 0.8446, 0.3481, 0.7399], ["La", 0.4736, 0.1238, 0.6673], ["O", 0.4891, 0.456, 0.8427], ["O", 0.2013, 0.2057, 0.9071], ["O", 0.4769, 0.4896, 0.6303], ["La", 0.294, 0.8113, 0.8604], ["La", 0.9608, 0.1275, 0.9282], ["O", 0.1452, 0.9211, 0.8388], ["O", 0.0196, 0.5272, 0.6282], ["O", 0.27, 0.8602, 0.6848], ["O", 0.2133, 0.0964, 0.7114], ["O", 0.5015, 0.014, 0.9628], ["La", 0.2816, 0.9063, 0.7334], ["O", 0.3283, 0.1598, 0.631], ["O", 0.8766, 0.5656, 0.6869], ["O", 0.9311, 0.1198, 0.8589], ["La", 0.5023, 0.6839, 0.7243], ["O", 0.1596, 0.3584, 0.6285], ["O", 0.5274, 0.5234, 0.965], ["La", 0.943, 0.9184, 0.8612], ["O", 0.1868, 0.827, 0.6287], ["O", 0.4587, 0.8458, 0.7526], ["La", 0.3559, 0.1585, 0.8194], ["O", 0.3087, 0.8596, 0.9086], ["O", 0.2854, 0.7362, 0.81], ["La", 0.2211, 0.0114, 0.9305], ["O", 0.3038, 0.5484, 0.6907], ["O", 0.0022, 0.0009, 0.6329], ["O", 0.4896, 0.1307, 0.7257], ["O", 0.0033, 0.2104, 0.6912], ["La", 0.8905, 0.3666, 0.6622], ["O", 0.6678, 0.2913, 0.8841]]}, "structure_after_r2scan": {"lattice_angstrom": [[9.228, 5.328, 0.0], [-9.228, 5.328, 0.0], [0.0, 0.0, 46.106]], "sites_fractional": [["Si", 0.0014, 0.5025, 0.5938], ["Si", 0.1733, 0.8349, 0.5933], ["Si", 0.0013, 0.9989, 0.5968], ["Si", 0.1615, 0.3355, 0.5942], ["Si", 0.3319, 0.6646, 0.5837], ["Si", 0.3325, 0.1654, 0.5958], ["Si", 0.4977, 0.4982, 0.5956], ["Si", 0.6629, 0.8263, 0.5945], ["Si", 0.4999, 0.9992, 0.5949], ["Si", 0.6678, 0.3337, 0.5969], ["Si", 0.8339, 0.6666, 0.5947], ["Si", 0.8338, 0.1666, 0.5939], ["C", 0.1664, 0.6662, 0.5787], ["C", 0.3361, 0.0025, 0.5805], ["C", 0.1659, 0.1678, 0.5821], ["C", 0.3328, 0.4978, 0.5799], ["C", 0.4998, 0.8329, 0.58], ["C", 0.5002, 0.3328, 0.5823], ["C", 0.6652, 0.6631, 0.5809], ["C", 0.8322, 0.9965, 0.5818], ["C", 0.6659, 0.1665, 0.5815], ["C", 0.8326, 0.4995, 0.5813], ["C", 0.0026, 0.8336, 0.5815], ["C", 0.998, 0.3343, 0.5799], ["Si", 0.1655, 0.6664, 0.5381], ["Si", 0.3341, 0.0016, 0.54], ["Si", 0.1658, 0.1661, 0.5407], ["Si", 0.3334, 0.4985, 0.5386], ["Si", 0.5008, 0.8343, 0.5386], ["Si", 0.5008, 0.3332, 0.5408], ["Si", 0.6669, 0.6656, 0.5401], ["Si", 0.8338, 0.999, 0.5406], ["Si", 0.6661, 0.1674, 0.5405], ["Si", 0.8322, 0.4989, 0.5404], ["Si", 0.0004, 0.8341, 0.5404], ["Si", 0.9989, 0.3329, 0.5397], ["C", 0.1667, 0.5, 0.5262], ["C", 0.3333, 0.8333, 0.5262], ["C", 0.1667, 1.0, 0.5262], ["C", 0.3333, 0.3333, 0.5262], ["C", 0.5, 0.6667, 0.5262], ["C", 0.5, 0.1667, 0.5262], ["C", 0.6667, 0.5, 0.5262], ["C", 0.8333, 0.8333, 0.5262], ["C", 0.6667, 1.0, 0.5262], ["C", 0.8333, 0.3333, 0.5262], ["C", 0.0, 0.6667, 0.5262], ["C", 0.0, 0.1667, 0.5262], ["Si", 0.1667, 0.5, 0.4852], ["Si", 0.3333, 0.8333, 0.4852], ["Si", 0.1667, 1.0, 0.4852], ["Si", 0.3333, 0.3333, 0.4852], ["Si", 0.5, 0.6667, 0.4852], ["Si", 0.5, 0.1667, 0.4852], ["Si", 0.6667, 0.5, 0.4852], ["Si", 0.8333, 0.8333, 0.4852], ["Si", 0.6667, 1.0, 0.4852], ["Si", 0.8333, 0.3333, 0.4852], ["Si", 0.0, 0.6667, 0.4852], ["Si", 0.0, 0.1667, 0.4852], ["C", 0.1667, 0.6667, 0.4715], ["C", 0.3333, 0.0, 0.4715], ["C", 0.1667, 0.1667, 0.4715], ["C", 0.3333, 0.5, 0.4715], ["C", 0.5, 0.8333, 0.4715], ["C", 0.5, 0.3333, 0.4715], ["C", 0.6667, 0.6667, 0.4715], ["C", 0.8333, 0.0, 0.4715], ["C", 0.6667, 0.1667, 0.4715], ["C", 0.8333, 0.5, 0.4715], ["C", 0.0, 0.8333, 0.4715], ["C", 0.0, 0.3333, 0.4715], ["Si", 0.1667, 0.6667, 0.4305], ["Si", 0.3333, 0.0, 0.4305], ["Si", 0.1667, 0.1667, 0.4305], ["Si", 0.3333, 0.5, 0.4305], ["Si", 0.5, 0.8333, 0.4305], ["Si", 0.5, 0.3333, 0.4305], ["Si", 0.6667, 0.6667, 0.4305], ["Si", 0.8333, 0.0, 0.4305], ["Si", 0.6667, 0.1667, 0.4305], ["Si", 0.8333, 0.5, 0.4305], ["Si", 0.0, 0.8333, 0.4305], ["Si", 0.0, 0.3333, 0.4305], ["C", 1.0, 0.5, 0.417], ["C", 0.1667, 0.8333, 0.417], ["C", 0.0, 0.0, 0.417], ["C", 0.1667, 0.3333, 0.417], ["C", 0.3333, 0.6667, 0.417], ["C", 0.3333, 0.1667, 0.417], ["C", 0.5, 0.5, 0.417], ["C", 0.6667, 0.8333, 0.417], ["C", 0.5, 1.0, 0.417], ["C", 0.6667, 0.3333, 0.417], ["C", 0.8333, 0.6667, 0.417], ["C", 0.8333, 0.1667, 0.417], ["Si", 1.0, 0.5, 0.3759], ["Si", 0.1667, 0.8333, 0.3759], ["Si", 0.0, 0.0, 0.3759], ["Si", 0.1667, 0.3333, 0.3759], ["Si", 0.3333, 0.6667, 0.3759], ["Si", 0.3333, 0.1667, 0.3759], ["Si", 0.5, 0.5, 0.3759], ["Si", 0.6667, 0.8333, 0.3759], ["Si", 0.5, 1.0, 0.3759], ["Si", 0.6667, 0.3333, 0.3759], ["Si", 0.8333, 0.6667, 0.3759], ["Si", 0.8333, 0.1667, 0.3759], ["C", 0.1667, 0.6667, 0.3623], ["C", 0.3333, 0.0, 0.3623], ["C", 0.1667, 0.1667, 0.3623], ["C", 0.3333, 0.5, 0.3623], ["C", 0.5, 0.8333, 0.3623], ["C", 0.5, 0.3333, 0.3623], ["C", 0.6667, 0.6667, 0.3623], ["C", 0.8333, 0.0, 0.3623], ["C", 0.6667, 0.1667, 0.3623], ["C", 0.8333, 0.5, 0.3623], ["C", 0.0, 0.8333, 0.3623], ["C", 0.0, 0.3333, 0.3623], ["H", 0.1667, 0.6667, 0.339], ["H", 0.3333, 0.0, 0.339], ["H", 0.1667, 0.1667, 0.339], ["H", 0.3333, 0.5, 0.339], ["H", 0.5, 0.8333, 0.339], ["H", 0.5, 0.3333, 0.339], ["H", 0.6667, 0.6667, 0.339], ["H", 0.8333, 0.0, 0.339], ["H", 0.6667, 0.1667, 0.339], ["H", 0.8333, 0.5, 0.339], ["H", 0.0, 0.8333, 0.339], ["H", 0.0, 0.3333, 0.339], ["Si", 0.9968, 0.495, 0.0007], ["Si", 0.1616, 0.8244, 0.9991], ["Si", 0.0023, 0.0012, 0.9998], ["Si", 0.1638, 0.3317, 0.9988], ["Si", 0.3306, 0.6629, 0.9982], ["Si", 0.3331, 0.1702, 0.9987], ["Si", 0.5003, 0.5006, 0.0002], ["Si", 0.6725, 0.8369, 0.999], ["Si", 0.5002, 0.0045, 0.998], ["Si", 0.6636, 0.3408, 0.0004], ["Si", 0.8351, 0.6668, 0.011], ["Si", 0.8339, 0.1669, 0.0002], ["C", 0.1656, 0.663, 0.0134], ["C", 0.3298, 0.9983, 0.0117], ["C", 0.1667, 0.1673, 0.0134], ["C", 0.3327, 0.4994, 0.0129], ["C", 0.5009, 0.8341, 0.0114], ["C", 0.497, 0.3339, 0.0143], ["C", 0.6674, 0.6681, 0.0142], ["C", 0.8352, 0.0004, 0.0137], ["C", 0.6663, 0.1708, 0.0127], ["C", 0.8336, 0.4997, 0.0156], ["C", 0.0018, 0.8344, 0.0145], ["C", 0.9996, 0.3318, 0.0142], ["Si", 0.1674, 0.6659, 0.0542], ["Si", 0.3329, 0.9995, 0.0535], ["Si", 0.1667, 0.1674, 0.0541], ["Si", 0.3323, 0.4991, 0.0539], ["Si", 0.5001, 0.8339, 0.0534], ["Si", 0.4982, 0.3323, 0.0546], ["Si", 0.6657, 0.6669, 0.0558], ["Si", 0.8337, 0.0007, 0.0543], ["Si", 0.6659, 0.1671, 0.0539], ["Si", 0.8334, 0.4988, 0.0562], ["Si", 0.0015, 0.8347, 0.0558], ["Si", 0.0007, 0.3329, 0.0545], ["C", 0.1667, 0.5, 0.0681], ["C", 0.3333, 0.8333, 0.0681], ["C", 0.1667, 1.0, 0.0681], ["C", 0.3333, 0.3333, 0.0681], ["C", 0.5, 0.6667, 0.0681], ["C", 0.5, 0.1667, 0.0681], ["C", 0.6667, 0.5, 0.0681], ["C", 0.8333, 0.8333, 0.0681], ["C", 0.6667, 1.0, 0.0681], ["C", 0.8333, 0.3333, 0.0681], ["C", 0.0, 0.6667, 0.0681], ["C", 0.0, 0.1667, 0.0681], ["Si", 0.1667, 0.5, 0.1092], ["Si", 0.3333, 0.8333, 0.1092], ["Si", 0.1667, 1.0, 0.1092], ["Si", 0.3333, 0.3333, 0.1092], ["Si", 0.5, 0.6667, 0.1092], ["Si", 0.5, 0.1667, 0.1092], ["Si", 0.6667, 0.5, 0.1092], ["Si", 0.8333, 0.8333, 0.1092], ["Si", 0.6667, 1.0, 0.1092], ["Si", 0.8333, 0.3333, 0.1092], ["Si", 0.0, 0.6667, 0.1092], ["Si", 0.0, 0.1667, 0.1092], ["C", 0.1667, 0.6667, 0.1229], ["C", 0.3333, 0.0, 0.1229], ["C", 0.1667, 0.1667, 0.1229], ["C", 0.3333, 0.5, 0.1229], ["C", 0.5, 0.8333, 0.1229], ["C", 0.5, 0.3333, 0.1229], ["C", 0.6667, 0.6667, 0.1229], ["C", 0.8333, 0.0, 0.1229], ["C", 0.6667, 0.1667, 0.1229], ["C", 0.8333, 0.5, 0.1229], ["C", 0.0, 0.8333, 0.1229], ["C", 0.0, 0.3333, 0.1229], ["Si", 0.1667, 0.6667, 0.1638], ["Si", 0.3333, 0.0, 0.1638], ["Si", 0.1667, 0.1667, 0.1638], ["Si", 0.3333, 0.5, 0.1638], ["Si", 0.5, 0.8333, 0.1638], ["Si", 0.5, 0.3333, 0.1638], ["Si", 0.6667, 0.6667, 0.1638], ["Si", 0.8333, 0.0, 0.1638], ["Si", 0.6667, 0.1667, 0.1638], ["Si", 0.8333, 0.5, 0.1638], ["Si", 0.0, 0.8333, 0.1638], ["Si", 0.0, 0.3333, 0.1638], ["C", 1.0, 0.5, 0.1774], ["C", 0.1667, 0.8333, 0.1774], ["C", 0.0, 0.0, 0.1774], ["C", 0.1667, 0.3333, 0.1774], ["C", 0.3333, 0.6667, 0.1774], ["C", 0.3333, 0.1667, 0.1774], ["C", 0.5, 0.5, 0.1774], ["C", 0.6667, 0.8333, 0.1774], ["C", 0.5, 1.0, 0.1774], ["C", 0.6667, 0.3333, 0.1774], ["C", 0.8333, 0.6667, 0.1774], ["C", 0.8333, 0.1667, 0.1774], ["Si", 1.0, 0.5, 0.2184], ["Si", 0.1667, 0.8333, 0.2184], ["Si", 0.0, 0.0, 0.2184], ["Si", 0.1667, 0.3333, 0.2184], ["Si", 0.3333, 0.6667, 0.2184], ["Si", 0.3333, 0.1667, 0.2184], ["Si", 0.5, 0.5, 0.2184], ["Si", 0.6667, 0.8333, 0.2184], ["Si", 0.5, 1.0, 0.2184], ["Si", 0.6667, 0.3333, 0.2184], ["Si", 0.8333, 0.6667, 0.2184], ["Si", 0.8333, 0.1667, 0.2184], ["C", 0.1667, 0.6667, 0.2321], ["C", 0.3333, 0.0, 0.2321], ["C", 0.1667, 0.1667, 0.2321], ["C", 0.3333, 0.5, 0.2321], ["C", 0.5, 0.8333, 0.2321], ["C", 0.5, 0.3333, 0.2321], ["C", 0.6667, 0.6667, 0.2321], ["C", 0.8333, 0.0, 0.2321], ["C", 0.6667, 0.1667, 0.2321], ["C", 0.8333, 0.5, 0.2321], ["C", 0.0, 0.8333, 0.2321], ["C", 0.0, 0.3333, 0.2321], ["H", 0.1667, 0.6667, 0.2553], ["H", 0.3333, 0.0, 0.2553], ["H", 0.1667, 0.1667, 0.2553], ["H", 0.3333, 0.5, 0.2553], ["H", 0.5, 0.8333, 0.2553], ["H", 0.5, 0.3333, 0.2553], ["H", 0.6667, 0.6667, 0.2553], ["H", 0.8333, 0.0, 0.2553], ["H", 0.6667, 0.1667, 0.2553], ["H", 0.8333, 0.5, 0.2553], ["H", 0.0, 0.8333, 0.2553], ["H", 0.0, 0.3333, 0.2553], ["La", 0.3755, 0.7313, 0.6554], ["Zr", 0.6174, 0.5347, 0.8059], ["O", 0.4684, 0.015, 0.8375], ["O", 0.958, 0.1697, 0.7535], ["O", 0.1603, 0.3287, 0.9634], ["La", 0.9011, 0.3149, 0.7913], ["O", 0.6253, 0.5496, 0.7273], ["O", 0.5178, 0.6412, 0.7895], ["La", 0.513, 0.8441, 0.9336], ["La", 0.6539, 0.5576, 0.6663], ["O", 0.2997, 0.4314, 0.7516], ["La", 0.0924, 0.3558, 0.8646], ["La", 0.847, 0.5711, 0.7359], ["O", 0.0741, 0.5843, 0.8696], ["O", 0.499, 0.9804, 0.63], ["O", 0.8344, 0.1606, 0.9653], ["La", 0.8223, 0.4889, 0.8671], ["O", 0.8426, 0.1734, 0.6289], ["La", 0.9995, 0.0008, 0.7297], ["O", 0.8234, 0.5732, 0.7927], ["La", 0.0872, 0.3809, 0.7253], ["La", 0.7946, 0.9813, 0.662], ["O", 0.6711, 0.3804, 0.9664], ["O", 0.7026, 0.036, 0.9107], ["La", 0.745, 0.2755, 0.9334], ["La", 0.0924, 0.7484, 0.7965], ["O", 0.5513, 0.8082, 0.8556], ["O", 0.7311, 0.6617, 0.8443], ["O", 0.6735, 0.3355, 0.633], ["O", 0.4714, 0.3362, 0.6846], ["La", 0.3465, 0.3921, 0.9313], ["O", 0.8647, 0.5413, 0.9155], ["O", 0.6871, 0.8299, 0.9638], ["O", 0.3221, 0.6558, 0.9626], ["La", 0.4378, 0.2992, 0.7366], ["O", 0.8325, 0.6705, 0.6301], ["Zr", 0.275, 0.5215, 0.7897], ["La", 0.5251, 0.8851, 0.8004], ["La", 0.696, 0.1003, 0.7325], ["O", 0.2964, 0.9784, 0.7833], ["O", 0.6039, 0.6065, 0.9056], ["La", 0.7759, 0.6642, 0.9412], ["O", 0.1322, 0.7994, 0.9643], ["O", 0.1387, 0.3589, 0.8123], ["O", 0.9847, 0.3352, 0.9094], ["La", 0.037, 0.7978, 0.662], ["O", 0.5132, 0.3359, 0.7883], ["O", 0.0405, 0.8012, 0.7487], ["O", 0.7051, 0.1427, 0.6825], ["O", 0.0103, 0.9869, 0.965], ["Zr", 0.5253, 0.6147, 0.8673], ["O", 0.9488, 0.8648, 0.9097], ["O", 0.8685, 0.3232, 0.8407], ["O", 0.3372, 0.1842, 0.9633], ["La", 0.2395, 0.2741, 0.6636], ["O", 0.6361, 0.8079, 0.6292], ["O", 0.3272, 0.5501, 0.8867], ["O", 0.1199, 0.5435, 0.768], ["O", 0.878, 0.8474, 0.6919], ["O", 0.5667, 0.8021, 0.6867], ["La", 0.1083, 0.5864, 0.9276], ["La", 0.6983, 0.0976, 0.8635], ["O", 0.6957, 0.1048, 0.786], ["O", 0.9697, 0.4787, 0.9664], ["O", 0.8475, 0.3546, 0.7386], ["La", 0.4849, 0.1253, 0.667], ["O", 0.4657, 0.443, 0.8394], ["O", 0.1938, 0.1826, 0.9069], ["O", 0.4785, 0.4955, 0.6307], ["La", 0.296, 0.7833, 0.8623], ["La", 0.9493, 0.1035, 0.9278], ["O", 0.1385, 0.8986, 0.8381], ["O", 0.0195, 0.5258, 0.6285], ["O", 0.2899, 0.8564, 0.6838], ["O", 0.2255, 0.0977, 0.7155], ["O", 0.5039, 0.014, 0.9626], ["La", 0.2951, 0.9078, 0.7328], ["O", 0.33, 0.1589, 0.6313], ["O", 0.8779, 0.56, 0.6854], ["O", 0.9278, 0.0939, 0.8644], ["La", 0.4823, 0.6594, 0.7263], ["O", 0.1636, 0.3602, 0.6288], ["O", 0.5202, 0.5216, 0.9654], ["La", 0.9366, 0.8909, 0.8622], ["O", 0.1947, 0.8237, 0.6275], ["O", 0.4827, 0.8556, 0.75], ["La", 0.3618, 0.1335, 0.8205], ["O", 0.3016, 0.8392, 0.91], ["O", 0.2865, 0.6962, 0.8124], ["La", 0.2093, 0.9894, 0.9316], ["O", 0.2851, 0.5309, 0.6914], ["O", 0.0027, 0.9942, 0.6325], ["O", 0.5007, 0.1277, 0.7239], ["O", 0.0111, 0.1935, 0.6908], ["La", 0.8899, 0.3592, 0.6617], ["O", 0.6593, 0.2704, 0.8852]]}, "definitions": "The barrier for holes is the channel's valence edge less the insulator's, and that for electrons is the insulator's conduction edge less the channel's. By our own rule, the glass's valence edge passes over one filled level for every 20 anions, which in oxides usually puts it 0.2 to 0.7 eV under the highest, and with nitrogen can put it further. Its conduction edge passes over up to as many empty levels that are spread over fewer than ten atoms.", "run_times": ["r²SCAN and HSE06 on the channel's crystal (8 atoms): 8 s on 16 vCPUs (Intel Xeon).", "melt, quench and vibrations of the glass with PET-MAD, 6 runs (92 atoms): 1,346 to 2,226 s each on 4 vCPUs (AMD EPYC).", "r²SCAN relaxation of the glass in the DFT code, 6 runs (92 atoms): 296 to 988 s each on 16 vCPUs (AMD EPYC, Intel Xeon).", "levels of the glass in the DFT code, once with HSE06 and twice with dielectric-dependent PBE0, 6 runs (92 atoms): 270 to 587 s each on 16 vCPUs (AMD EPYC, Intel Xeon).", "melt and quench of the insulator on the channel with PET-MAD, 10 runs (264 atoms): 1,138 to 2,673 s each on 16 vCPUs (AMD EPYC).", "r²SCAN relaxation of the stack in the DFT code, 10 runs (360 atoms): 321 to 1,353 s each on 16 vCPUs (Intel Xeon)."]}